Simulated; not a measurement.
{"material": "amorphous Si₀.₆Ti₀.₄O₂ on Si", "family": "amorphous insulators on silicon, germanium and other cubic channels", "design": {"channel": "Si", "host": "Si", "guest": "Ti", "share": 0.4, "nitrogen": 0}, "what": "one cell of amorphous Si₀.₆Ti₀.₄O₂", "formula": "Ti15O74Si22", "method": "Quenched from the melt with the learned potential PET-MAD, which also gave the vibrations, and relaxed with its cell in r²SCAN (our DFT code). The gap with vibrations is from one snapshot, so its difference from the gap at rest is noisy. A gap is at Γ. It passes over one filled level for every 20 anions, and up to as many empty ones that are spread over fewer than ten atoms. The optical permittivity is from r²SCAN in VASP.", "check_against_measurements": {"summary": "This method failed its check, against internal photoemission from one group on 12 channels and photoemission from seven groups on silicon. Between channels, a change in the insulator's conduction edge over the channel's valence edge was 0.68 eV off (root mean square), where 0.5 was allowed and predicting no change gives 0.70. A change of insulator was 0.69 eV off for electrons, against 0.64, and 0.87 for holes, against 0.92. Without silica, both were about twice as far off as predicting no change. Against internal photoemission, the conduction edges of insulators other than silica lay 0.5 eV too low on silicon, on average, and 0.5 eV too high on germanium. Barriers for holes were 0.7 eV too high on average, and Al₂O₃'s and HfO₂'s on silicon 0.9 to 2.3 eV too high. Nine of the alloy channels weren't compared, SiGe among them. The channel's gap, which the barrier for electrons subtracts, is unchecked, as are the density, the permittivity and the bonds.", "properties": {}}, "caveats": ["By our own rule, a cell is partly crystallised if its cations' strongest Bragg peak is over half a perfect crystal's. Glassy ones have 0.15 to 0.4 of it, and some lie between.", "The hybrid's gaps of these glasses can miss those of real films by about 2 eV either way. Silica's is 9.9 eV against a measured 8.9 (Afanas'ev and Stesmans, 2000)."], "quench_ps": 13.8, "partly_crystallised": false, "density_g_cm3": 2.543, "optical_permittivity_zz": 2.932, "gap_ev": {"r2scan": 4.014, "hse06": 5.15, "dielectric_dependent_pbe0": 6.863, "dielectric_dependent_pbe0_with_vibrations": 6.052}, "cations": {"Si": {"anions_around": 4.0, "median_bond_angstrom": 1.621}, "Ti": {"anions_around": 4.933, "median_bond_angstrom": 1.846}}, "largest_force_left_ev_angstrom": 0.025, "structure_from_learned_potential": {"lattice_angstrom": [[11.894, 0.0, 0.0], [0.0, 11.894, 0.0], [0.0, 0.0, 11.894]], "sites_fractional": [["O", 0.211, 0.7929, 0.2835], ["O", 0.1756, 0.4806, 0.4079], ["O", 0.6862, 0.0229, 0.5639], ["O", 0.4462, 0.309, 0.2315], ["Si", 0.4507, 0.0434, 0.347], ["Si", 0.7092, 0.3009, 0.5864], ["Si", 0.7035, 0.7261, 0.3684], ["Ti", 0.5225, 0.3579, 0.3835], ["O", 0.2544, 0.8444, 0.4985], ["O", 0.3927, 0.4254, 0.4379], ["O", 0.0319, 0.312, 0.649], ["Ti", 0.5971, 0.2103, 0.1935], ["O", 0.2152, 0.1859, 0.2798], ["O", 0.8342, 0.5658, 0.7633], ["O", 0.029, 0.3149, 0.3826], ["Ti", 0.6822, 0.5147, 0.735], ["Si", 0.6515, 0.4651, 0.1853], ["O", 0.0536, 0.5632, 0.6908], ["O", 0.1376, 0.9835, 0.3665], ["Si", 0.2677, 0.4249, 0.4924], ["O", 0.1146, 0.056, 0.0614], ["Si", 0.292, 0.4843, 0.9177], ["O", 0.3524, 0.952, 0.3351], ["Si", 0.5486, 0.7042, 0.558], ["O", 0.1547, 0.6503, 0.0873], ["O", 0.6024, 0.0137, 0.7759], ["Si", 0.3109, 0.7857, 0.6072], ["O", 0.462, 0.0954, 0.2173], ["O", 0.2372, 0.5569, 0.8189], ["O", 0.1955, 0.4331, 0.9981], ["O", 0.7558, 0.4049, 0.6564], ["O", 0.6756, 0.8067, 0.8139], ["O", 0.6531, 0.5683, 0.8808], ["Si", 0.8684, 0.5823, 0.2722], ["O", 0.6654, 0.2054, 0.6756], ["O", 0.602, 0.3389, 0.5124], ["O", 0.6116, 0.618, 0.6416], ["O", 0.735, 0.848, 0.4232], ["O", 0.9924, 0.4145, 0.8384], ["Ti", 0.1333, 0.9227, 0.9838], ["Ti", 0.0029, 0.1465, 0.0987], ["Ti", 0.6627, 0.7046, 0.9279], ["O", 0.6949, 0.9605, 0.9703], ["O", 0.3514, 0.8836, 0.6951], ["O", 0.8065, 0.6376, 0.3808], ["O", 0.311, 0.2144, 0.0501], ["O", 0.9805, 0.1269, 0.2442], ["O", 0.4771, 0.0872, 0.6255], ["Ti", 0.0102, 0.6612, 0.0379], ["O", 0.1613, 0.2585, 0.8324], ["Ti", 0.3479, 0.199, 0.5593], ["Si", 0.2372, 0.8911, 0.373], ["O", 0.0316, 0.826, 0.03], ["O", 0.5602, 0.9774, 0.3902], ["O", 0.0238, 0.1276, 0.4933], ["O", 0.7803, 0.511, 0.1978], ["O", 0.6996, 0.1018, 0.1416], ["Ti", 0.2568, 0.7452, 0.146], ["Si", 0.4544, 0.3268, 0.7722], ["O", 0.2602, 0.8548, 0.0393], ["Ti", 0.0908, 0.1265, 0.3526], ["Si", 0.9631, 0.5432, 0.7932], ["Si", 0.7678, 0.0107, 0.073], ["O", 0.4058, 0.3095, 0.6459], ["O", 0.6532, 0.3404, 0.1304], ["O", 0.2537, 0.4955, 0.6081], ["Ti", 0.2912, 0.2036, 0.8995], ["O", 0.9536, 0.1928, 0.8135], ["O", 0.977, 0.5183, 0.316], ["O", 0.1355, 0.4065, 0.2064], ["Ti", 0.9363, 0.0499, 0.8547], ["Si", 0.0389, 0.2977, 0.7847], ["O", 0.4117, 0.1526, 0.4205], ["O", 0.5722, 0.5465, 0.1119], ["Si", 0.4704, 0.6231, 0.0656], ["O", 0.7856, 0.7256, 0.0228], ["O", 0.3868, 0.5532, 0.9837], ["O", 0.8174, 0.2547, 0.5158], ["Si", 0.0799, 0.4303, 0.3276], ["Si", 0.1889, 0.5795, 0.6933], ["O", 0.4131, 0.7015, 0.5716], ["Si", 0.6398, 0.9224, 0.4864], ["Si", 0.698, 0.9373, 0.8354], ["Si", 0.7971, 0.7739, 0.1481], ["O", 0.0334, 0.288, 0.0565], ["O", 0.236, 0.2911, 0.5074], ["O", 0.4345, 0.1958, 0.8225], ["O", 0.82, 0.9784, 0.7903], ["Si", 0.0872, 0.4135, 0.0785], ["O", 0.6218, 0.2286, 0.3318], ["O", 0.9908, 0.5083, 0.0733], ["Ti", 0.9692, 0.2628, 0.5198], ["O", 0.5902, 0.6805, 0.428], ["O", 0.9058, 0.6941, 0.1917], ["O", 0.0592, 0.97, 0.8489], ["O", 0.2154, 0.7094, 0.6647], ["Si", 0.6096, 0.0846, 0.6586], ["O", 0.5772, 0.8382, 0.5739], ["O", 0.8167, 0.9083, 0.1488], ["O", 0.0006, 0.6343, 0.8908], ["O", 0.5627, 0.4039, 0.7716], ["Ti", 0.3418, 0.2062, 0.1985], ["O", 0.8823, 0.0714, 0.0129], ["O", 0.2687, 0.0995, 0.6454], ["Ti", 0.3666, 0.0298, 0.7357], ["O", 0.3915, 0.6759, 0.163], ["O", 0.6003, 0.4642, 0.3123], ["O", 0.3555, 0.3744, 0.8616], ["O", 0.5303, 0.7267, 0.9996], ["O", 0.693, 0.7461, 0.2324], ["O", 0.2876, 0.0512, 0.8707]]}, "structure_after_r2scan": {"lattice_angstrom": [[11.124, 0.024, -0.066], [0.024, 11.849, 0.1], [-0.066, 0.1, 12.486]], "sites_fractional": [["O", 0.2584, 0.8064, 0.2949], ["O", 0.2173, 0.4973, 0.3883], ["O", 0.6959, 0.0217, 0.5494], ["O", 0.4358, 0.2817, 0.1722], ["Si", 0.4202, 0.0615, 0.3735], ["Si", 0.7551, 0.2964, 0.601], ["Si", 0.6969, 0.7369, 0.3494], ["Ti", 0.5428, 0.3317, 0.4083], ["O", 0.2168, 0.8222, 0.5039], ["O", 0.4166, 0.4126, 0.4709], ["O", 0.0555, 0.3174, 0.6591], ["Ti", 0.5884, 0.2137, 0.1907], ["O", 0.1957, 0.1744, 0.2661], ["O", 0.8185, 0.5788, 0.7996], ["O", 0.0264, 0.3646, 0.394], ["Ti", 0.6739, 0.5045, 0.7251], ["Si", 0.6642, 0.4542, 0.2002], ["O", 0.0451, 0.5757, 0.7025], ["O", 0.0841, 0.9412, 0.3519], ["Si", 0.2775, 0.4407, 0.4948], ["O", 0.0761, 0.0432, 0.1152], ["Si", 0.3, 0.4728, 0.9213], ["O", 0.2942, 0.0011, 0.4031], ["Si", 0.5552, 0.696, 0.5411], ["O", 0.1524, 0.6659, 0.1082], ["O", 0.5936, 0.0006, 0.7441], ["Si", 0.3064, 0.7836, 0.6015], ["O", 0.4265, 0.0746, 0.2426], ["O", 0.246, 0.5297, 0.8123], ["O", 0.1977, 0.4291, 0.003], ["O", 0.7876, 0.4065, 0.6685], ["O", 0.6791, 0.8008, 0.8114], ["O", 0.6019, 0.5685, 0.843], ["Si", 0.8829, 0.6038, 0.2749], ["O", 0.7101, 0.1911, 0.6782], ["O", 0.6406, 0.323, 0.5214], ["O", 0.6161, 0.5982, 0.616], ["O", 0.7203, 0.865, 0.3898], ["O", 0.9924, 0.4192, 0.8408], ["Ti", 0.1186, 0.937, 0.0146], ["Ti", 0.9678, 0.1536, 0.1181], ["Ti", 0.6867, 0.6774, 0.8996], ["O", 0.6588, 0.9733, 0.9447], ["O", 0.3643, 0.8921, 0.6614], ["O", 0.8165, 0.6617, 0.3745], ["O", 0.2897, 0.1507, 0.0335], ["O", 0.94, 0.1467, 0.2567], ["O", 0.4889, 0.1196, 0.6146], ["Ti", 0.0045, 0.6635, 0.04], ["O", 0.1596, 0.2501, 0.841], ["Ti", 0.3426, 0.2186, 0.5673], ["Si", 0.213, 0.887, 0.389], ["O", 0.0142, 0.8302, 0.0232], ["O", 0.5223, 0.976, 0.4171], ["O", 0.067, 0.1384, 0.4698], ["O", 0.7943, 0.5124, 0.2217], ["O", 0.6515, 0.0885, 0.1238], ["Ti", 0.27, 0.7558, 0.1576], ["Si", 0.4541, 0.3163, 0.7796], ["O", 0.2596, 0.8748, 0.0636], ["Ti", 0.0758, 0.0947, 0.3347], ["Si", 0.9629, 0.5509, 0.8081], ["Si", 0.7304, 0.0101, 0.0512], ["O", 0.3768, 0.3217, 0.6694], ["O", 0.6849, 0.3304, 0.1484], ["O", 0.2438, 0.5148, 0.5976], ["Ti", 0.2925, 0.1749, 0.891], ["O", 0.9318, 0.2102, 0.8098], ["O", 0.0138, 0.5635, 0.3077], ["O", 0.1403, 0.4098, 0.207], ["Ti", 0.9206, 0.0735, 0.8676], ["Si", 0.0376, 0.3033, 0.7855], ["O", 0.4153, 0.1879, 0.4269], ["O", 0.5819, 0.5267, 0.1167], ["Si", 0.4883, 0.6153, 0.0609], ["O", 0.8031, 0.6975, 0.0176], ["O", 0.3935, 0.5533, 0.9815], ["O", 0.8674, 0.257, 0.5312], ["Si", 0.1002, 0.455, 0.3231], ["Si", 0.1913, 0.5805, 0.6997], ["O", 0.4114, 0.7028, 0.5552], ["Si", 0.6368, 0.922, 0.4798], ["Si", 0.689, 0.9339, 0.824], ["Si", 0.7834, 0.7647, 0.1292], ["O", 0.0271, 0.2862, 0.0681], ["O", 0.2195, 0.313, 0.5103], ["O", 0.4458, 0.1821, 0.8168], ["O", 0.8222, 0.9792, 0.7955], ["Si", 0.0862, 0.4121, 0.085], ["O", 0.6126, 0.212, 0.3288], ["O", 0.9861, 0.5101, 0.0738], ["Ti", 0.0281, 0.2779, 0.5173], ["O", 0.5856, 0.6816, 0.4135], ["O", 0.9065, 0.7095, 0.1873], ["O", 0.0642, 0.0185, 0.8908], ["O", 0.2315, 0.7111, 0.6881], ["Si", 0.6273, 0.088, 0.6433], ["O", 0.6049, 0.8228, 0.5661], ["O", 0.7841, 0.8998, 0.1126], ["O", 0.0162, 0.6354, 0.8991], ["O", 0.5781, 0.3778, 0.7604], ["Ti", 0.3214, 0.1756, 0.1748], ["O", 0.851, 0.0864, 0.0126], ["O", 0.2691, 0.1098, 0.6414], ["Ti", 0.3835, 0.03, 0.719], ["O", 0.4106, 0.6808, 0.149], ["O", 0.5965, 0.4384, 0.3141], ["O", 0.3734, 0.359, 0.8831], ["O", 0.5687, 0.7081, 0.9968], ["O", 0.6798, 0.7383, 0.2182], ["O", 0.2999, 0.0293, 0.844]]}, "run_times": ["r²SCAN and HSE06 on the channel's crystal in our DFT code (8 atoms): 26 s on 16 vCPUs (Intel Xeon).", "melt, quench and vibrations of the glass with PET-MAD, 6 runs (111 atoms): 844 to 1,694 s each on 4 vCPUs (AMD EPYC, Intel Xeon).", "r²SCAN relaxation of the glass in our DFT code, 6 runs (111 atoms): 128 to 650 s each on 16 vCPUs (AMD EPYC).", "levels of the glass in our DFT code, once with HSE06 and twice with dielectric-dependent PBE0, 6 runs (111 atoms): 292 to 588 s each on 16 vCPUs (AMD EPYC, Intel Xeon).", "melt and quench of the insulator on the channel with PET-MAD, 10 runs (224 atoms): 912 to 1,207 s each on 16 vCPUs (AMD EPYC, Intel Xeon).", "r²SCAN relaxation of the stack in our DFT code, 10 runs (224 atoms): 100 to 303 s each on 16 vCPUs (AMD EPYC, Intel Xeon)."]}